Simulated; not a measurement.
{"formula": "TiNb3In2C2", "space_group": "P3m1", "property": "electric field gradients and quadrupole couplings", "method": {"name": "r²SCAN", "program": "dft", "known_error": "In our tests on 74 crystals, 83 quadrupole couplings of various elements lay typically 10% from the measured ones, and within 25% four times in five, though small ones can be far off."}, "notes": ["The gradients are for atoms at rest. Vzz is the tensor's principal value of largest size. A coupling is the size of eQVzz/h, for the isotope's tabulated quadrupole moment Q (Stone, IAEA, INDC(NDS)-0833, 2021). A site's number counts its element's sites in the structure's order.", "Spin–orbit coupling is left out, which can move the gradients at and beside In. In our tests it moved some heavy elements' by next to nothing, and Bi's in Bi₂Se₃ by over half."], "structure": {"cell": {"a": 3.156, "c": 14.447}, "sites": [["Ti", "1a", 0, 0, 0], ["Nb", "1a", 0, 0, 0.3349], ["Nb", "1b", "1/3", "2/3", 0.5014], ["Nb", "1b", "1/3", "2/3", 0.8381], ["In", "1a", 0, 0, 0.6699], ["In", "1b", "1/3", "2/3", 0.1661], ["C", "1c", "2/3", "1/3", 0.4179], ["C", "1c", "2/3", "1/3", 0.9249]], "relaxed_in": "r²SCAN", "starting_structure": "a calculated one from the Open Quantum Materials Database"}, "values": {"sites": {"Ti": {"Vzz_1e21_V_per_m2": 2.16, "asymmetry": 0.0, "isotope": "49Ti", "quadrupole_coupling_size_MHz": 12.9, "highest_NQR_line_MHz": 2.77}, "Nb1": {"Vzz_1e21_V_per_m2": 3.77, "asymmetry": 0.0, "isotope": "93Nb", "quadrupole_coupling_size_MHz": 29.2, "highest_NQR_line_MHz": 4.86}, "Nb2": {"Vzz_1e21_V_per_m2": 4.49, "asymmetry": 0.0, "isotope": "93Nb", "quadrupole_coupling_size_MHz": 34.8, "highest_NQR_line_MHz": 5.79}, "Nb3": {"Vzz_1e21_V_per_m2": 3.89, "asymmetry": 0.0, "isotope": "93Nb", "quadrupole_coupling_size_MHz": 30.1, "highest_NQR_line_MHz": 5.02}, "In1": {"Vzz_1e21_V_per_m2": -21.2, "asymmetry": 0.0, "Vzz_axis": "along c", "isotope": "115In", "quadrupole_coupling_size_MHz": 396, "highest_NQR_line_MHz": 66.0}, "In2": {"Vzz_1e21_V_per_m2": -22.0, "asymmetry": 0.0, "Vzz_axis": "along c", "isotope": "115In", "quadrupole_coupling_size_MHz": 411, "highest_NQR_line_MHz": 68.4}, "C1": {"Vzz_1e21_V_per_m2": 0.15, "asymmetry": 0.0}, "C2": {"Vzz_1e21_V_per_m2": 0.11, "asymmetry": 0.0}}}, "ground_state": {"method": "r²SCAN", "program": "dft", "energy_above_hull_meV_per_atom": 0, "magnetic_order": "none"}, "notes_on_the_results": {"notes": ["By Löwdin's projections, In1's p orbital along the axis of Vzz holds 0.98 electrons, and the two across it 0.64 each on average; In2's p orbital along the axis of Vzz holds 1.02 electrons, and the two across it 0.65 each on average. These counts move charge from anions to cations, so they compare only between sites with like neighbours, and to about 0.03 electron. In our tests such counts followed large changes of a gradient, but not always those of about 10%.", "At Ti, Nb1, Nb2, Nb3, C1 and C2, a coarser mesh of k-points may change the gradient by up to a quarter, or by 0.04 × 10²¹ V/m² where it is small."]}, "run_times": {"this_property": ["r²SCAN single point with electric field gradients, 2 runs (8 atoms): 13 s (2,000 k-points) and 27 s (3,528 k-points) on 16 vCPUs (AMD EPYC).", "r²SCAN single point (8 atoms, 972 k-points): 29 s on 4 vCPUs (AMD EPYC).", "Together these used 13 vCPU-minutes."]}}